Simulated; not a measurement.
{"formula": "C24H20Br2O6", "space_group": "P-1", "property": "refractive index and optical absorption", "method": {"name": "r²SCAN+rVV10 by independent particles, moved to HSE06's gap, without excitons, local fields, phonons or spin–orbit coupling", "program": "dft", "known_error": "In our tests on three crystals of molecules or rare-gas atoms the refractive index was 6 to 9% too high, partly because their relaxed cells are denser than the measured ones."}, "notes": ["Local fields, which are strong in a molecule or a molecular ion, would lower the index most along its bonds, and can halve the birefringence, though they hardly changed a carbonate's.", "The onsets rest on HSE06's gap, which is too narrow in such crystals, and leave out excitons, which lower a real edge and so take back much of that error, or reverse it. In our two tests, that gap lay 0.3 and 0.4 eV above the measured edge of absorption.", "Coordinates of k are in the reciprocal axes of the conventional cell."], "caution": "The crystal's structure or ground state is in some doubt; see the notes after the results.", "structure": {"cell": {"a": 6.475, "b": 8.034, "c": 10.135, "alpha": 75.75, "beta": 84.74, "gamma": 85}, "sites": [["C", "2i", 0.0142, 0.1679, 0.1115], ["C", "2i", 0.075, 0.639, 0.5867], ["C", "2i", 0.0854, 0.5346, 0.0246], ["C", "2i", 0.1214, 0.7106, 0.9825], ["C", "2i", 0.194, 0.2409, 0.1627], ["C", "2i", 0.22, 0.4271, 0.1155], ["C", "2i", 0.2299, 0.6868, 0.4607], ["C", "2i", 0.2506, 0.8566, 0.6222], ["C", "2i", 0.2855, 0.7759, 0.0289], ["C", "2i", 0.3713, 0.8097, 0.4995], ["C", "2i", 0.385, 0.4927, 0.1618], ["C", "2i", 0.4154, 0.6665, 0.118], ["H", "2i", 0.0804, 0.2979, 0.434], ["H", "2i", 0.0611, 0.5011, 0.6264], ["H", "2i", 0.1287, 0.9599, 0.5917], ["H", "2i", 0.1501, 0.7512, 0.3696], ["H", "2i", 0.3189, 0.573, 0.4399], ["H", "2i", 0.3085, 0.9119, -0.0061], ["H", "2i", 0.3458, 0.8908, 0.6933], ["H", "2i", 0.3994, 0.9214, 0.4161], ["H", "2i", 0.489, 0.406, 0.2292], ["H", "2i", 0.5209, 0.7438, 0.5295], ["O", "2i", 0.0102, 0.9852, 0.8503], ["O", "2i", 0.1548, 0.7011, 0.6917], ["O", "2i", 0.3099, 0.144, 0.2392], ["Br", "2i", 0.3588, 0.2408, 0.8247]], "relaxed_in": "r²SCAN+rVV10", "starting_structure": "a measured one from the Crystallography Open Database"}, "values": {"refractive_index_at_long_wavelengths": 1.86, "electronic_permittivity": 3.47, "refractive_index_at_589_nm": 1.98, "refractive_index_at_589_nm_by_polarisation": {"at 37° from c": 1.7, "at 40° from b": 2.04, "at 33° from a": 2.17}, "birefringence_at_long_wavelengths": 0.37, "birefringence_at_589_nm": 0.472, "abbe_number": null, "onset_of_direct_absorption_at_1_per_μm_eV": 2.73, "onset_above_band_gap_eV": 0.16, "onset_of_direct_absorption_at_10_per_μm_eV": 2.8, "direct_absorption_at_589_nm_per_μm": 0, "efficiency_of_an_ideal_solar_cell_0.5_μm_thick_by_direct_absorption_percent": 7.8}, "ground_state": {"method": "r²SCAN+rVV10", "program": "dft", "energy_above_hull_meV_per_atom": 256, "magnetic_order": "none"}, "notes_on_the_results": {"notes": ["Every transition is moved up by 0.78 eV, which makes the least direct gap 2.71 eV, as in HSE06. The band gap in HSE06 is 2.58 eV, and without phonons nothing is absorbed between the two.", "The transition across r²SCAN+rVV10's least direct gap, at a point near k = (−0.25, 0.11, 0.36), is forbidden or nearly so: its Kane energy 2|p|²/m is under 0.01 eV. The first transition at that point whose mean Kane energy is 1 eV or more lies 2.38 eV higher. But absorption is strong just above that gap, so the transition across the least direct gap doesn't describe the edge.", "Some polarisation reaches 1 per μm at 2.72 eV, and at 2.87 eV all of them do, a spread of 0.15 eV. The first polarisation lies at 39° from a and the last at 47° from c, 87° apart.", "Up to 10 eV, the mean ε₂, smoothed by 0.1 eV, has 7 peaks, of which the lowest in energy and the most prominent are 1.7 at 2.9 eV, 3.1 at 4.2 eV, 2.7 at 4.9 eV and 1.9 at 6.9 eV.", "The mean index rises by 0.1586 from 656 to 486 nm, for an Abbe number of 6.2, which doesn't count, since the crystal absorbs at or near those wavelengths.", "Sunlight (AM1.5G) offers 5.3 mA/cm² above the band gap of 2.58 eV, of which a film 500 nm thick on a mirror, with no reflection at its front, absorbs 3.7 by direct transitions. With only the radiative loss of a perfect absorber with that gap, a film's efficiency would be 7.8%.", "The remaining notes are on the crystal's structure and ground state.", "In our tests on crystals of molecules, so narrow a gap in r²SCAN+rVV10 was typically 25 to 40% narrower than HSE06's, which may itself be too narrow."]}, "run_times": {"this_property": ["HSE06 single point with band energies (52 atoms, 18 k-points, bands at 9 k-points): 33 s on 32 vCPUs (Intel Xeon).", "r²SCAN+rVV10 single point with independent-particle optics (52 atoms, 45 k-points, 207 bands, k·p interpolation between the k-points): 92 s on 16 vCPUs (Intel Xeon).", "r²SCAN+rVV10 single point with independent-particle optics (52 atoms, 45 k-points, 1 k-point for the optics, 67 empty bands): 46 s on 16 vCPUs (Intel Xeon).", "Together these used 54 vCPU-minutes."]}}